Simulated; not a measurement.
{"material": "amorphous SiO₂/largely crystalline HfO₂ with an oxide layer of 75% Sn and 25% W", "family": "dipole layers between amorphous silica and largely crystalline hafnia", "design": {"dopant": "Sn", "codopant": "W", "share": 25}, "added_cations_1e14_per_cm2": {"Sn": 5.44, "W": 1.81}, "method": "Learned potentials made this structure. NEP89 quenched the two films, and PET-MAD relaxed them, and then, with every mass set to 25 u, melted the middle of the stack at 5000 K, held it at 3200 K for 4.5 ps, cooled it to 1400 K in 9 ps and then to 100 K, and relaxed it. r²SCAN at 500 eV (PAW, Γ point, dipole correction) then relaxed it for up to 12 steps, towards 0.12 eV/Å. Atoms tagged 0 stayed where the potentials put them, and those tagged 2 moved as one body. The undoped stacks' and crystalline oxides' values were calculated beforehand in the DFT code, with the same PAW files. A threshold shift is the vacuum step of a blank, which is the same stack with a layer of HfO₂, less this stack's.", "check_against_measurements": "This method missed its check: for six elements, differences between mean shifts were 0.32 V off, where 0.25 was allowed and predicting no change gives 0.44. That supports a large change's direction, and not its size. The other quantities are unchecked. No measured shift was compared for Sn. No measured shift was compared for W.", "limits": "There is no silicon channel, gate metal or fixed charge, and the layer was put at the interface by hand. The potentials have no explicit long-range electrostatics. PET-MAD's energies favour large dipoles more than r²SCAN's do, so it probably exaggerates differences between layers. The slab's free faces can set its gap. The melt's height is fixed by an assumed volume for each oxide, which the added thickness mostly repeats.", "note": "This is one small glass. Its step scatters from glass to glass by 0.6 to 1.2 V, depending on the layer, so only the mean of many is a prediction. A state's shares are as the DFT code divides it among the atoms, and another division would give other shares.", "zero_of_the_shifts": "The blank only adds HfO₂ to HfO₂, which should shift nothing, yet its vacuum step lies 0.26 ± 0.05 V from that of the stack with no layer, for an unknown cause. So the zero of these shifts is unsure by about that much, and those from the blank were mostly more negative than the measured ones. This layer's mean shift is negative from the blank and positive from the stack with no layer, so the calculation doesn't show which way it moves a threshold.", "threshold_shift_of_all_cells_V": {"mean": -0.111, "standard_error": 0.076, "cells": 116, "mean_from_the_stack_with_no_layer": 0.153}, "r2SCAN": {"vacuum_step_hafnia_less_silica_eV": -1.433, "slab_gap_eV": 3.114, "highest_filled_state_shares": {"O": 0.96, "Si": 0.01, "Hf": 0.02, "Sn": 0.01, "W": 0.0}, "lowest_empty_state_shares": {"O": 0.55, "Si": 0.02, "Hf": 0.06, "Sn": 0.27, "W": 0.1}, "threshold_shift_V": -0.126, "largest_force_left_eV_per_angstrom": 0.137, "dopants": {"Sn": {"effective_coordination_number": 4.63, "oxygen_bond_angstrom": 2.011, "share_of_its_oxygens_on_Si": 0.38, "share_of_its_oxygens_on_Hf": 0.58}, "W": {"effective_coordination_number": 4.68, "oxygen_bond_angstrom": 1.84, "share_of_its_oxygens_on_Si": 0.3, "share_of_its_oxygens_on_Hf": 0.5}}, "Si_O_Si_bridges": 41, "oxygens_on_one_Si": 14, "O_O_bonds": 0}, "structure_from_the_learned_potentials": {"cell_angstrom": [10.5, 10.5, 30.0], "elements": "O O Si O O O O Si Si O O Si O O O Si O O Si Si Si O O Si O O O Si O O Si Si O O O O O Si Si O O O Si Si O O Si O O Si O O O O O O O O O Si O Si Si O O O O Si Si O O Si O Hf O Hf O Hf Hf O O Hf Hf O O O O Hf O O O O O O O Hf O Hf O Hf O Hf O O Hf O O Hf O O O Hf O Hf O O O O O Hf O O O Hf O O O O Hf Hf O Hf Hf Hf O O O Hf O O O O O Hf Sn Sn O O O O O O O O O O O O Sn W O O Sn Sn O W O O Sn O", "tags": "01110100010100111001001000001100110001001010111011101010000110101111011111221112112122221122211211111212211122222222111112111212122112122221122211111111111111111111111111", "positions_angstrom": [[2.293, 9.936, 7.425], [8.316, 10.409, 9.856], [3.63, 5.972, 12.38], [7.263, 2.618, 17.385], [10.026, 10.475, 7.63], [4.278, 4.815, 13.354], [7.614, 9.796, 6.322], [3.198, 8.731, 6.831], [0.568, 2.601, 8.898], [2.42, 6.788, 13.127], [9.346, 1.275, 5.534], [2.055, 8.372, 13.489], [1.461, 1.271, 8.906], [9.196, 4.045, 5.665], [5.486, 0.76, 11.107], [7.331, 6.891, 9.443], [6.66, 8.123, 10.395], [6.15, 9.936, 8.477], [1.002, 10.329, 8.325], [6.598, 0.642, 12.311], [3.392, 6.002, 7.707], [3.493, 7.612, 7.984], [6.414, 3.816, 14.781], [0.441, 7.893, 6.031], [5.853, 1.203, 6.516], [0.282, 7.858, 7.672], [1.754, 5.787, 7.774], [6.083, 5.442, 6.973], [8.116, 8.049, 8.562], [1.712, 9.094, 12.088], [0.398, 6.431, 8.483], [9.341, 2.633, 6.454], [8.308, 6.117, 10.514], [1.025, 1.134, 15.56], [2.081, 8.043, 5.759], [0.166, 2.857, 7.356], [4.703, 9.292, 6.349], [3.003, 4.09, 9.909], [6.062, 10.117, 6.861], [10.09, 9.16, 5.449], [3.734, 2.667, 10.175], [6.029, 2.026, 8.976], [10.394, 4.947, 13.976], [9.2, 10.286, 6.225], [0.879, 9.369, 9.632], [1.451, 3.773, 9.548], [4.171, 0.413, 17.23], [9.614, 5.577, 7.887], [6.781, 9.626, 12.704], [5.268, 2.216, 10.425], [9.739, 2.256, 9.858], [6.267, 6.156, 8.416], [3.002, 5.124, 11.143], [4.55, 5.86, 6.506], [5.512, 0.506, 16.349], [10.116, 6.56, 5.519], [7.469, 5.895, 6.199], [5.995, 3.833, 6.977], [8.076, 2.392, 7.434], [7.325, 9.273, 9.358], [3.39, 8.949, 14.14], [9.087, 5.544, 6.31], [9.085, 1.049, 10.746], [3.85, 4.76, 8.677], [9.827, 8.155, 11.484], [2.646, 6.843, 16.342], [4.854, 6.899, 11.86], [0.418, 9.338, 11.174], [6.465, 2.39, 7.459], [7.944, 1.458, 11.818], [0.385, 6.373, 10.062], [9.752, 6.544, 11.24], [8.16, 4.967, 18.919], [7.902, 0.622, 20.313], [4.628, 0.542, 22.541], [8.12, 1.804, 24.12], [6.08, 1.728, 19.92], [1.207, 6.18, 20.375], [2.707, 3.242, 18.908], [6.366, 2.955, 24.549], [8.468, 2.492, 19.877], [6.563, 3.536, 19.078], [9.867, 4.39, 23.018], [9.85, 10.142, 20.649], [4.628, 5.792, 22.536], [9.874, 0.514, 24.494], [1.117, 0.548, 22.537], [4.622, 7.052, 24.117], [8.144, 7.264, 13.47], [6.451, 4.586, 20.936], [9.876, 8.205, 24.547], [8.124, 8.52, 22.734], [4.625, 8.519, 22.729], [6.404, 9.85, 20.929], [2.287, 4.066, 16.861], [4.621, 1.804, 24.12], [8.159, 7.625, 18.881], [4.488, 5.695, 20.451], [9.968, 7.384, 20.634], [4.623, 0.339, 20.433], [8.249, 10.356, 18.463], [1.118, 1.805, 24.119], [8.066, 6.697, 16.458], [1.117, 3.272, 22.727], [1.12, 7.055, 24.114], [2.851, 9.812, 20.943], [4.537, 4.1, 19.108], [9.864, 3.668, 19.076], [6.377, 0.514, 24.492], [4.62, 3.266, 22.725], [2.87, 5.762, 24.479], [9.873, 9.642, 23.021], [8.116, 5.798, 22.537], [2.869, 4.385, 23.015], [8.118, 3.271, 22.729], [1.112, 5.795, 22.534], [5.673, 3.264, 11.685], [3.094, 1.71, 20.165], [6.132, 6.696, 19.669], [9.886, 8.704, 18.909], [2.754, 4.508, 20.895], [2.871, 8.202, 24.545], [0.787, 2.238, 19.327], [4.101, 7.954, 15.736], [8.983, 4.209, 14.205], [6.371, 5.762, 24.493], [1.047, 9.994, 18.555], [6.371, 8.204, 24.551], [9.035, 7.897, 15.131], [6.376, 9.638, 23.023], [8.129, 0.547, 22.538], [1.335, 0.5, 20.289], [8.221, 6.214, 20.481], [6.369, 4.389, 23.02], [3.177, 9.762, 16.549], [9.868, 2.956, 24.547], [2.871, 0.513, 24.488], [8.122, 7.052, 24.121], [2.87, 2.954, 24.545], [6.111, 5.115, 17.466], [10.045, 8.839, 16.811], [1.123, 8.522, 22.723], [9.867, 5.764, 24.489], [2.874, 9.638, 23.02], [8.342, 3.357, 15.83], [1.074, 5.735, 16.918], [10.265, 0.273, 11.537], [3.81, 2.48, 14.418], [3.009, 6.968, 20.166], [3.303, 1.806, 17.343], [1.219, 4.746, 18.902], [5.445, 7.182, 14.581], [5.586, 7.905, 17.229], [9.904, 4.044, 17.047], [6.032, 1.517, 13.55], [0.02, 6.128, 15.17], [4.539, 10.216, 18.616], [9.877, 4.786, 20.831], [7.476, 0.4, 16.63], [6.785, 6.721, 17.772], [1.163, 3.952, 14.177], [7.747, 9.277, 15.536], [1.173, 9.856, 16.354], [2.124, 2.718, 15.446], [8.624, 1.459, 15.454], [5.258, 3.233, 13.596], [0.809, 8.682, 14.563], [0.551, 7.024, 18.428], [6.315, 7.744, 12.914], [10.257, 5.642, 12.484]]}, "structure_after_r2SCAN": {"cell_angstrom": [10.5, 10.5, 30.0], "elements": "O O Si O O O O Si Si O O Si O O O Si O O Si Si Si O O Si O O O Si O O Si Si O O O O O Si Si O O O Si Si O O Si O O Si O O O O O O O O O Si O Si Si O O O O Si Si O O Si O Hf O Hf O Hf Hf O O Hf Hf O O O O Hf O O O O O O O Hf O Hf O Hf O Hf O O Hf O O Hf O O O Hf O Hf O O O O O Hf O O O Hf O O O O Hf Hf O Hf Hf Hf O O O Hf O O O O O Hf Sn Sn O O O O O O O O O O O O Sn W O O Sn Sn O W O O Sn O", "tags": "01110100010100111001001000001100110001001010111011101010000110101111011111221112112122221122211211111212211122222222111112111212122112122221122211111111111111111111111111", "positions_angstrom": [[2.293, 9.936, 7.425], [8.333, 10.427, 9.822], [3.657, 6.008, 12.277], [6.94, 2.315, 17.022], [10.026, 10.475, 7.63], [4.34, 4.893, 13.278], [7.614, 9.796, 6.322], [3.198, 8.731, 6.831], [0.568, 2.601, 8.898], [2.481, 6.849, 13.021], [9.346, 1.275, 5.534], [2.127, 8.43, 13.345], [1.461, 1.271, 8.906], [9.196, 4.045, 5.665], [5.454, 0.773, 11.091], [7.356, 6.889, 9.399], [6.7, 8.132, 10.365], [6.15, 9.936, 8.477], [1.002, 10.329, 8.325], [6.604, 0.687, 12.259], [3.392, 6.002, 7.707], [3.493, 7.612, 7.984], [6.444, 3.86, 14.655], [0.441, 7.893, 6.031], [5.853, 1.203, 6.516], [0.282, 7.858, 7.672], [1.754, 5.787, 7.774], [6.083, 5.442, 6.973], [8.115, 8.059, 8.518], [1.743, 9.127, 11.952], [0.398, 6.431, 8.483], [9.341, 2.633, 6.454], [8.312, 6.114, 10.464], [0.916, 1.213, 15.308], [2.081, 8.043, 5.759], [0.166, 2.857, 7.356], [4.703, 9.292, 6.349], [2.989, 4.077, 9.891], [6.062, 10.117, 6.861], [10.09, 9.16, 5.449], [3.698, 2.639, 10.13], [6.029, 2.026, 8.976], [10.424, 4.877, 13.877], [9.2, 10.286, 6.225], [0.842, 9.363, 9.595], [1.437, 3.783, 9.531], [4.009, 0.382, 16.901], [9.614, 5.577, 7.887], [6.847, 9.674, 12.612], [5.233, 2.211, 10.386], [9.734, 2.28, 9.837], [6.267, 6.156, 8.416], [2.975, 5.095, 11.125], [4.55, 5.86, 6.506], [5.274, 0.047, 15.905], [10.116, 6.56, 5.519], [7.469, 5.895, 6.199], [5.995, 3.833, 6.977], [8.076, 2.392, 7.434], [7.355, 9.29, 9.323], [3.445, 9.12, 13.902], [9.087, 5.544, 6.31], [9.083, 1.079, 10.721], [3.85, 4.76, 8.677], [9.811, 8.199, 11.449], [2.924, 6.984, 16.062], [4.854, 6.887, 11.643], [0.403, 9.369, 11.132], [6.465, 2.39, 7.459], [7.927, 1.523, 11.75], [0.367, 6.403, 10.058], [9.724, 6.582, 11.239], [8.077, 4.907, 18.554], [7.806, 0.578, 20.007], [4.547, 0.526, 22.213], [8.039, 1.787, 23.792], [6.006, 1.694, 19.701], [1.158, 6.192, 20.074], [2.622, 3.296, 18.688], [6.285, 2.938, 24.221], [8.373, 2.428, 19.478], [6.494, 3.423, 18.728], [9.785, 4.373, 22.69], [9.765, 10.11, 20.36], [4.546, 5.775, 22.208], [9.792, 0.497, 24.166], [1.035, 0.531, 22.209], [4.541, 7.035, 23.789], [8.134, 7.18, 13.164], [6.404, 4.522, 20.61], [9.794, 8.188, 24.219], [8.042, 8.503, 22.406], [4.544, 8.502, 22.401], [6.315, 9.799, 20.61], [2.331, 4.159, 16.629], [4.54, 1.787, 23.792], [8.2, 7.475, 18.501], [4.49, 5.669, 20.123], [9.914, 7.357, 20.317], [4.543, 0.301, 20.116], [8.108, 10.241, 18.184], [1.036, 1.788, 23.791], [7.999, 6.482, 16.083], [1.036, 3.255, 22.4], [1.038, 7.038, 23.786], [2.756, 9.796, 20.605], [4.485, 4.035, 18.863], [9.788, 3.615, 18.73], [6.295, 0.497, 24.164], [4.538, 3.249, 22.397], [2.788, 5.746, 24.151], [9.792, 9.625, 22.693], [8.034, 5.781, 22.209], [2.787, 4.368, 22.687], [8.036, 3.254, 22.402], [1.03, 5.778, 22.206], [5.658, 3.295, 11.594], [3.041, 1.682, 19.827], [6.129, 6.654, 19.391], [9.805, 8.702, 18.625], [2.64, 4.483, 20.543], [2.789, 8.185, 24.217], [0.758, 2.304, 19.146], [4.294, 8.25, 15.498], [9.05, 4.068, 14.03], [6.289, 5.746, 24.165], [0.859, 10.118, 18.232], [6.289, 8.187, 24.223], [8.96, 7.78, 14.89], [6.294, 9.621, 22.695], [8.047, 0.53, 22.211], [1.255, 0.519, 19.992], [8.177, 6.14, 20.163], [6.287, 4.372, 22.692], [2.931, 9.779, 16.365], [9.786, 2.939, 24.219], [2.789, 0.496, 24.16], [8.04, 7.035, 23.793], [2.788, 2.937, 24.217], [6.001, 4.995, 17.199], [9.92, 8.81, 16.524], [1.041, 8.505, 22.395], [9.785, 5.747, 24.161], [2.792, 9.621, 22.692], [8.231, 3.079, 15.511], [1.377, 5.979, 16.675], [10.255, 0.302, 11.517], [3.794, 2.508, 14.242], [2.99, 6.92, 19.869], [3.279, 1.842, 17.006], [1.069, 4.824, 18.531], [5.468, 7.308, 14.306], [5.688, 7.843, 17.012], [9.687, 3.54, 16.779], [6.037, 1.564, 13.492], [0.061, 6.037, 15.105], [4.527, 10.263, 18.27], [9.782, 4.761, 20.524], [7.266, 0.214, 16.345], [6.806, 6.556, 17.463], [1.241, 3.947, 13.96], [7.612, 9.072, 15.298], [0.98, 9.924, 16.074], [2.112, 2.736, 15.274], [8.456, 1.183, 15.121], [5.249, 3.282, 13.486], [0.844, 8.668, 14.386], [0.71, 7.203, 18.153], [6.334, 7.788, 12.628], [10.279, 5.68, 12.452]]}, "run_times": ["melt and quench of 2 cells with the learned potential PET-MAD, 64 runs (170 atoms): 2,104 to 5,144 s each on 4 vCPUs (AMD EPYC, Intel Xeon).", "r²SCAN relaxation, 128 runs (170 atoms): 124 to 938 s each on 16 vCPUs (AMD EPYC, Intel Xeon).", "HSE06 single point, 3 runs (170 atoms): 432 to 1,078 s each on 16 vCPUs (AMD EPYC, Intel Xeon)."]}